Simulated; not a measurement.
{"formula": "NiZn2Al", "space_group": "P6_3/mmc", "property": "optical response and colour of a metal", "method": {"name": "r²SCAN", "program": "dft", "known_error": "In our tests on 21 metals, its reflectance near 633 nm missed the measured one by 4 percentage points in the median, but by 19 to 28 in copper, TiN and AuAl₂, and in an earlier test by 38 in VN."}, "notes": ["The spectrum is that of independent particles, without local fields or spin–orbit coupling. The free electrons' damping isn't calculated, but taken as 0.1 eV. The transitions between bands are smeared by 0.1 eV, and their lifetimes, which would smooth peaks and dips, are left out.", "A reflectance is a flat surface's at normal incidence, and the colour is that of its mirror reflection in daylight. They and ε are means over polarisations. The film is free-standing and has that mean ε, and the sunlight is AM1.5G. The sphere is far smaller than the wavelength, and a value for a range is a mean over photon energy. The dip is the lowest clear local minimum from 390 to 750 nm, and its place is only rough.", "The lowest plasmon is taken as the first energy at which ε₁ rises through zero with an ε₂ under 2, or under 5 if that zero is sharp. The strongest peak of energy loss can lie far higher. Over 8 eV ε₁ often grazes zero, so the plasmon can be many eV wide, and another zero could have counted. Its energy hasn't been tested against measurement."], "structure": {"cell": {"a": 4.076, "c": 7.554}, "sites": [["Ni", "2c", "1/3", "2/3", 0.25], ["Zn", "4f", "1/3", "2/3", 0.5769], ["Al", "2b", 0, 0, 0.25]], "relaxed_in": "r²SCAN", "starting_structure": "a calculated one from the Alexandria database"}, "values": {"unscreened_plasma_energy_of_free_electrons_eV": 6.59, "least_unscreened_plasma_energy_over_polarisations_eV": 5.68, "polarisation_of_plasmon_and_onset": "across c", "lowest_plasmon_eV": 15.73, "interband_onset_eV": null, "reflectance_percent": {"450 nm": 56, "550 nm": 46, "633 nm": 46, "650 nm": 46}, "permittivity_at_633_nm": {"ε1": 5.0, "ε2": 14}, "dip_in_reflectance": {"wavelength_nm": 600, "reflectance_percent": 45}, "interband_ε2": {"0.5 eV": 19, "0.75 eV": 19, "1 eV": 11, "1.25 eV": 17, "1.5 eV": 11, "2 eV": 14, "3 eV": 21, "5 eV": 9.1}, "colour_CIELAB": {"L*": 74, "a*": 3, "b*": -9, "C*": 10}, "sunlight_absorbed_by_an_opaque_piece_percent": 40, "daylight_through_a_10_nm_film_percent": 26, "width_of_hyperbolic_range_eV": 0.0, "absorption_of_a_small_sphere_in_water_um2_per_um3": {"400 to 700 nm": 12, "700 to 1350 nm": 7.6}, "mean_interband_ε2_from_800_to_2500_nm": 15}, "ground_state": {"method": "r²SCAN", "program": "dft", "energy_above_hull_meV_per_atom": 82, "magnetic_order": "none"}, "notes_on_the_results": {"notes": ["The free electrons' plasma energy is 6.59 eV (7.0 across c and 5.7 along c). The plasmon is given for light polarised across c, where the crystal conducts best. That polarisation's ε₁ first rises through zero at 1.92 eV, but with an ε₂ of 13 that is too damped to count as a plasmon. The lowest zero that is sharp, or has little loss, is the plasmon at 15.73 eV.", "Up to 8 eV, the mean ε₂ of the transitions between bands has local peaks of 17 at 1.2 eV and 25 at 2.7 eV. For light polarised across c, the ε₂ of the transitions between bands is already over 1 at 0.3 eV, the lowest energy that is looked at, so no onset is given. A clear window, in which it stays under 1 just above the plasmon, is looked for only where the plasmon lies under 5 eV.", "Between 0.5 and 5 eV, a small sphere of it in water absorbs with its most prominent peak at 1.64 eV, where its cross-section for each volume is 12 μm² per μm³ and ε is −5.6 + 12i for the polarisation that absorbs most. By 5 eV that cross-section has risen further, to 58. The sphere's plasmon needs ε₁ near −3.5 and a small ε₂.", "From 1.52 eV to 1.92 eV, ε₁ is negative for one polarisation and positive for another, and that is the widest of several such stretches. But to count as hyperbolic it has to be larger in size than ε₂ in both, and no such range is 0.05 eV wide. Within that stretch it comes nearest at 1.62 eV, where ε is −6.2 + 12i across c and 5.3 + 9.3i along c."]}, "run_times": {"this_property": ["r²SCAN single point with independent-particle optics (8 atoms, 726 k-points, 91 bands, k·p interpolation between the k-points): 65 s on 4 vCPUs (AMD EPYC)."]}}